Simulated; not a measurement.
{"formula": "KNaPb2Br6", "space_group": "R3", "property": "electric field gradients and quadrupole couplings", "method": {"name": "r²SCAN+rVV10", "program": "dft", "known_error": "In our tests on 74 crystals, 83 quadrupole couplings of various elements lay typically 10% from the measured ones, and within 25% four times in five, though small ones can be far off."}, "notes": ["The gradients are for atoms at rest. Vzz is the tensor's principal value of largest size. A coupling is the size of eQVzz/h, for the isotope's tabulated quadrupole moment Q (Stone, IAEA, INDC(NDS)-0833, 2021). A site's number counts its element's sites in the structure's order.", "Spin–orbit coupling is left out, which can move the gradients at and beside Pb. In our tests it moved some heavy elements' by next to nothing, and Bi's in Bi₂Se₃ by over half.", "We haven't compared a gradient at Pb1 and Pb2 with measurement, so the known error doesn't cover it.", "The remaining notes are on the crystal's structure and ground state.", "Without spin–orbit coupling, the gap in r²SCAN+rVV10 of a halide of Tl or Pb is typically about 10% too narrow.", "With spin–orbit coupling a gap in r²SCAN+rVV10 is usually too narrow, so it needn't be nearer the real one than the gap without."], "structure": {"cell": {"a": 7.727, "c": 20.344}, "sites": [["K", "3a", 0, 0, 0], ["Na", "3a", 0, 0, 0.4893], ["Pb", "3a", 0, 0, 0.2902], ["Pb", "3a", 0, 0, 0.7974], ["Br", "9b", -0.0048, 0.3108, 0.8886], ["Br", "9b", 0.0274, 0.6336, 0.057]], "relaxed_in": "r²SCAN+rVV10", "starting_structure": "a calculated one from the Alexandria database"}, "values": {"sites": {"K": {"Vzz_1e21_V_per_m2": 0.84, "asymmetry": 0.0, "isotope": "39K", "quadrupole_coupling_size_MHz": 1.22, "highest_NQR_line_MHz": 0.611}, "Na": {"Vzz_1e21_V_per_m2": 0.111, "asymmetry": 0.0, "isotope": "23Na", "quadrupole_coupling_size_MHz": 0.279, "highest_NQR_line_MHz": 0.139}, "Pb1": {"Vzz_1e21_V_per_m2": 1.21, "asymmetry": 0.0}, "Pb2": {"Vzz_1e21_V_per_m2": 1.59, "asymmetry": 0.0}, "Br1": {"Vzz_1e21_V_per_m2": 13.7, "asymmetry": 0.59, "Vzz_axis": "at 75° to its shortest bond (to Na)", "isotope": "79Br", "quadrupole_coupling_size_MHz": 102, "highest_NQR_line_MHz": 54.1}, "Br2": {"Vzz_1e21_V_per_m2": 17.4, "asymmetry": 0.1, "Vzz_axis": "at 19° to its shortest bond (to Pb)", "isotope": "79Br", "quadrupole_coupling_size_MHz": 130, "highest_NQR_line_MHz": 65.1}}}, "ground_state": {"method": "r²SCAN+rVV10", "program": "dft", "energy_above_hull_meV_per_atom": 51, "magnetic_order": "none"}, "notes_on_the_results": {"notes": ["By Löwdin's projections, Br1's p orbital along the axis of Vzz holds 1.72 electrons, and the two across it 1.90 each on average; Br2's p orbital along the axis of Vzz holds 1.70 electrons, and the two across it 1.91 each on average. These counts move charge from anions to cations, so they compare only between sites with like neighbours, and to about 0.03 electron. In our tests such counts followed large changes of a gradient, but not always those of about 10%."]}, "run_times": {"this_property": ["r²SCAN+rVV10 single point with electric field gradients (10 atoms, 5×5×5 k-mesh): 43 s on 4 vCPUs (Intel Xeon).", "r²SCAN+rVV10 single point (10 atoms, 5×5×5 k-mesh): 59 s on 4 vCPUs (Intel Xeon).", "Together these used 6.8 vCPU-minutes."]}}